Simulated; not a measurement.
{"formula": "CaNi2Sn", "space_group": "R-3m", "property": "optical response and colour of a metal", "method": {"name": "r²SCAN", "program": "dft", "known_error": "In our tests on 21 metals, its reflectance near 633 nm missed the measured one by 4 percentage points in the median, but by 19 to 28 in copper, TiN and AuAl₂, and in an earlier test by 38 in VN."}, "notes": ["The spectrum is that of independent particles, without local fields or spin–orbit coupling. The free electrons' damping isn't calculated, but taken as 0.1 eV. The transitions between bands are smeared by 0.1 eV, and their lifetimes, which would smooth peaks and dips, are left out.", "A reflectance is a flat surface's at normal incidence, and the colour is that of its mirror reflection in daylight. They and ε are means over polarisations. The film is free-standing and has that mean ε, and the sunlight is AM1.5G. The sphere is far smaller than the wavelength, and a value for a range is a mean over photon energy. The dip is the lowest clear local minimum from 390 to 750 nm, and its place is only rough.", "The lowest plasmon is taken as the first energy at which ε₁ rises through zero with an ε₂ under 2, or under 5 if that zero is sharp. The strongest peak of energy loss can lie far higher."], "values": {"unscreened_plasma_energy_of_free_electrons_eV": 5.47, "least_unscreened_plasma_energy_over_polarisations_eV": 2.94, "polarisation_of_plasmon_and_onset": "across c", "lowest_plasmon_eV": 6.39, "interband_onset_eV": null, "reflectance_percent": {"450 nm": 46, "550 nm": 43, "633 nm": 40, "650 nm": 42}, "permittivity_at_633_nm": {"ε1": 0.48, "ε2": 8.5}, "dip_in_reflectance": {"wavelength_nm": 610, "reflectance_percent": 38}, "interband_ε2": {"0.5 eV": 2.5, "0.75 eV": 2.2, "1 eV": 5.3, "1.25 eV": 13, "1.5 eV": 12, "2 eV": 8.4, "3 eV": 6.9, "5 eV": 4.9}, "colour_CIELAB": {"L*": 71, "a*": -3, "b*": -4, "C*": 5}, "sunlight_absorbed_by_an_opaque_piece_percent": 44, "daylight_through_a_10_nm_film_percent": 39, "width_of_hyperbolic_range_eV": 0.48, "absorption_of_a_small_sphere_in_water_um2_per_um3": {"400 to 700 nm": 26, "700 to 1350 nm": 8.3}, "mean_interband_ε2_from_800_to_2500_nm": 7.1}, "structure": {"cell": {"a": 4.322, "c": 14.687}, "sites": [["Ca", "3a", 0, 0, 0], ["Ni", "6c", 0, 0, 0.1888], ["Sn", "3b", 0, 0, 0.5]], "relaxed_in": "r²SCAN", "starting_structure": "a calculated one from the Alexandria database"}, "ground_state": {"method": "r²SCAN", "program": "dft", "energy_above_hull_meV_per_atom": 49, "magnetic_order": "none"}, "notes_on_the_results": {"notes": ["The free electrons' plasma energy is 5.47 eV (6.4 across c and 2.9 along c). The plasmon is given for light polarised across c, where the crystal conducts best. That polarisation's ε₁ first rises through zero at 2.00 eV, but with an ε₂ of 7.4 that is too damped to count as a plasmon. The lowest zero that is sharp, or has little loss, is the plasmon at 6.39 eV. By axis, the lowest plasmons are: 6.39 eV (a zero at 2.00 eV is too damped) across c and 0.70 eV along c.", "Up to 8 eV, the mean ε₂ of the transitions between bands has local peaks of 15 at 1.4 eV, 12 at 2.3 eV, 8.0 at 4.4 eV and 6.1 at 6.9 eV. For light polarised across c, the ε₂ of the transitions between bands is already over 1 at 0.3 eV, the lowest energy that is looked at, so no onset is given. A clear window, in which it stays under 1 just above the plasmon, is looked for only where the plasmon lies under 5 eV.", "At 633 nm, by axis, ε is −0.85 + 7.0i across c and 3.1 + 11i along c.", "Between 0.5 and 5 eV, a small sphere of it in water absorbs with its most prominent peak at 3.52 eV, where its cross-section for each volume is 56 μm² per μm³ and ε is −1.3 + 4.9i for the polarisation that absorbs most. By 5 eV that cross-section has risen further, to 73. The sphere's plasmon needs ε₁ near −3.5 and a small ε₂.", "From 0.76 eV to 1.24 eV the crystal is hyperbolic: ε₁ is negative for one polarisation and positive for another, and in both larger in size than ε₂. The loss matters least at 0.90 eV, where ε is −36 + 9.8i across c and 10 + 2.7i along c. Its lower end is set by the positive ε₁, and just beyond it ε is 2.7 + 2.9i along c. Its upper end is set by the positive ε₁, and just beyond it ε is 21 + 23i along c.", "The remaining notes are on the crystal's structure and ground state.", "Another structure of this formula, one from Alexandria in space group Pmma, lies 5 meV per atom below the crystal."]}, "run_times": {"this_property": ["r²SCAN single point with independent-particle optics (4 atoms, 700 k-points, 175-point k-mesh for the optics, 70 bands, k·p interpolation between the k-points): 36 s on 4 vCPUs (AMD EPYC)."]}}